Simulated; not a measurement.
{"formula": "Pb3Mg3(TeO6)(PO4)2", "space_group": "P321", "property": "phonon spectrum", "method": {"name": "harmonic phonons by finite displacements in r²SCAN", "program": "The DFT code for the forces and phonopy 4.13 for the interpolation, with our own scripts for the force constants and sums", "known_error": "In our tests of r²SCAN on insulators without moments, the highest optical frequency at Γ, without any longitudinal shift, was typically 1.3% from the measured one (91 crystals) and the entropy at 298 K 1.2% (62), with nine in ten within about 6 and 4%, but one soft polar mode was 30% too low."}, "notes": ["The force constants are from frozen waves at 4 distinct wavevectors, on a superlattice that is at least 10 Å across.", "The LO–TO splitting is from Born charges and ε∞ found by perturbation theory with r²SCAN.", "The optical frequencies at Γ are without the shift of the longitudinal modes.", "The sums over the modes are given whether or not the crystal survives to each temperature, and leave out anharmonicity and thermal expansion.", "An instability between the calculated wavevectors could be missed, as could a weak one to a uniform strain.", "The Debye temperature is that of a Debye spectrum with the same mean frequency, and can lie far from the usual one, which rests on the sound waves.", "Wavevectors q are in the reciprocal axes of the conventional cell.", "The vibrations are calculated without spin–orbit coupling, which can shift them with such heavy atoms.", "The remaining notes are on the crystal's structure and ground state.", "The gap in r²SCAN is typically 20 to 30% too narrow, by our tests.", "With spin–orbit coupling a gap in r²SCAN is usually too narrow, so it needn't be nearer the real one than the gap without."], "caution": "Some of these results are doubtful; see the notes after them.", "values": {"has_imaginary_modes": null, "highest_frequency_cm-1": 1108, "optical_frequencies_at_gamma_cm-1": [33, 34, 34, 51, 51, 80, 90, 92, 92, 93, 97, 97, 116, 125, 125, 129, 149, 149, 161, 161, 162, 192, 238, 238, 238, 289, 289, 322, 323, 323, 344, 344, 350, 350, 367, 406, 438, 438, 457, 457, 482, 482, 534, 536, 536, 550, 550, 563, 599, 602, 605, 605, 645, 645, 667, 724, 724, 743, 962, 964, 1010, 1010, 1025, 1025, 1039, 1052], "highest_longitudinal_frequency_at_gamma_cm-1": 1102, "frequencies_at_zone_boundary_cm-1": {"M": [13, 41, 41, 41, 48, 48, 52, 66, 74, 79, 79, 98, 98, 110, 110, 126, 126, 130, 141, 146, 159, 171, 176, 178, 186, 199, 207, 260, 292, 301, 326, 326, 334, 338, 340, 349, 350, 378, 396, 448, 452, 459, 460, 479, 480, 533, 547, 549, 560, 563, 575, 591, 595, 605, 609, 648, 667, 668, 724, 731, 744, 962, 963, 1005, 1016, 1031, 1044, 1048, 1055], "A": [25, 25, 50, 50, 60, 61, 63, 63, 79, 80, 80, 98, 106, 109, 109, 116, 116, 138, 143, 143, 147, 175, 177, 177, 193, 193, 202, 250, 268, 268, 319, 319, 327, 344, 344, 359, 380, 380, 401, 440, 440, 458, 458, 503, 503, 536, 538, 538, 559, 559, 560, 571, 571, 593, 632, 654, 654, 692, 714, 714, 769, 962, 964, 1003, 1003, 1028, 1028, 1050, 1108], "L": [34, 41, 47, 48, 54, 62, 65, 69, 80, 90, 92, 95, 99, 99, 111, 114, 127, 141, 141, 149, 155, 158, 168, 178, 186, 192, 246, 247, 265, 268, 303, 322, 333, 336, 344, 351, 382, 382, 389, 443, 452, 457, 466, 496, 496, 533, 543, 549, 558, 560, 561, 563, 571, 606, 622, 654, 658, 684, 715, 716, 766, 962, 964, 1005, 1014, 1020, 1031, 1064, 1078]}, "dispersion_cm-1": {"(ζ, 0, 0)": {"ζ = 0": [0, 0, 0, 33, 33, 47, 51, 51, 80, 90, 93, 93, 93, 97, 110, 116, 125, 129, 132, 149, 159, 161, 162, 180, 192, 237, 238, 239, 289, 311, 322, 323, 327, 344, 344, 349, 357, 367, 406, 438, 443, 457, 464, 482, 482, 534, 536, 546, 550, 563, 570, 599, 602, 605, 619, 645, 667, 670, 724, 733, 743, 962, 964, 1010, 1018, 1025, 1039, 1052, 1054], "ζ = 1/4*": [14, 26, 31, 39, 44, 48, 50, 55, 77, 83, 88, 91, 100, 105, 109, 117, 125, 128, 136, 147, 159, 168, 169, 182, 185, 217, 224, 248, 296, 307, 323, 327, 331, 339, 341, 349, 351, 373, 401, 443, 448, 459, 463, 481, 481, 533, 542, 547, 553, 563, 572, 596, 599, 604, 615, 646, 667, 669, 724, 732, 744, 962, 963, 1007, 1017, 1028, 1041, 1050, 1055], "ζ = 1/2": [13, 41, 41, 41, 48, 48, 52, 66, 74, 79, 79, 98, 98, 110, 110, 126, 126, 130, 141, 146, 159, 171, 176, 178, 186, 199, 207, 260, 292, 301, 326, 326, 334, 338, 340, 349, 350, 378, 396, 448, 452, 459, 460, 479, 480, 533, 547, 549, 560, 563, 575, 591, 595, 605, 609, 648, 667, 668, 724, 731, 744, 962, 963, 1005, 1016, 1031, 1044, 1048, 1055]}, "(ζ, ζ, 0)": {"ζ = 0": [0, 0, 0, 33, 33, 47, 51, 51, 80, 90, 93, 93, 93, 97, 110, 116, 125, 129, 132, 149, 159, 161, 162, 180, 192, 237, 238, 239, 289, 311, 322, 323, 327, 344, 344, 349, 357, 367, 406, 438, 443, 457, 464, 482, 482, 534, 536, 546, 550, 563, 570, 599, 602, 605, 619, 645, 667, 670, 724, 733, 743, 962, 964, 1010, 1018, 1025, 1039, 1052, 1054], "ζ = 1/3*": [18, 35, 35, 41, 46, 46, 69, 69, 70, 94, 96, 96, 98, 98, 106, 126, 126, 128, 143, 143, 150, 169, 169, 174, 194, 210, 210, 265, 290, 290, 327, 327, 330, 339, 339, 352, 352, 378, 395, 451, 451, 458, 460, 480, 480, 533, 550, 550, 560, 562, 577, 592, 592, 607, 607, 658, 658, 667, 727, 727, 744, 963, 963, 1003, 1024, 1024, 1046, 1046, 1055], "ζ = 1/2": [13, 41, 41, 41, 48, 48, 52, 66, 74, 79, 79, 98, 98, 110, 110, 126, 126, 130, 141, 146, 159, 171, 176, 178, 186, 199, 207, 260, 292, 301, 326, 326, 334, 338, 340, 349, 350, 378, 396, 448, 452, 459, 460, 479, 480, 533, 547, 549, 560, 563, 575, 591, 595, 605, 609, 648, 667, 668, 724, 731, 744, 962, 963, 1005, 1016, 1031, 1044, 1048, 1055]}, "(0, 0, ζ)": {"ζ = 0": [0, 0, 0, 33, 33, 51, 51, 60, 80, 90, 93, 93, 94, 97, 97, 125, 125, 129, 130, 149, 149, 161, 161, 162, 218, 237, 237, 238, 289, 289, 323, 323, 330, 344, 344, 349, 349, 367, 407, 438, 438, 457, 457, 482, 482, 536, 536, 547, 550, 550, 563, 602, 605, 605, 623, 645, 645, 705, 724, 724, 743, 962, 964, 1010, 1010, 1025, 1025, 1052, 1102], "ζ = 1/4": [1, 32, 44, 48, 52, 59, 60, 66, 71, 77, 91, 98, 100, 102, 105, 123, 124, 130, 137, 145, 150, 156, 157, 169, 209, 220, 223, 247, 265, 281, 317, 326, 329, 336, 353, 361, 369, 369, 406, 437, 441, 458, 458, 474, 508, 531, 540, 541, 550, 554, 563, 586, 595, 597, 629, 648, 651, 696, 715, 724, 758, 962, 964, 1004, 1009, 1025, 1029, 1051, 1105], "ζ = 1/2": [25, 25, 50, 50, 60, 61, 63, 63, 79, 80, 80, 98, 106, 109, 109, 116, 116, 138, 143, 143, 147, 175, 177, 177, 193, 193, 202, 250, 268, 268, 319, 319, 327, 344, 344, 359, 380, 380, 401, 440, 440, 458, 458, 503, 503, 536, 538, 538, 559, 559, 560, 571, 571, 593, 632, 654, 654, 692, 714, 714, 769, 962, 964, 1003, 1003, 1028, 1028, 1050, 1108]}}, "density_of_states": {"bin_width_cm-1": 100, "percent_of_modes": [18, 19, 7, 13, 8, 13, 7, 4, 0, 3, 9, 0]}, "mean_frequency_cm-1": 402, "mean_frequency_by_element_cm-1": {"Pb": 72, "Mg": 348, "P": 624, "Te": 260, "O": 463}, "debye_temperature_of_the_mean_frequency_K": 772, "widest_gap_cm-1": 193, "branch_groups": [{"branches": 39, "range_cm-1": [0, 408], "kinetic_energy_percent": {"O": 48, "Pb": 23, "Mg": 17}}, {"branches": 6, "range_cm-1": [435, 516], "kinetic_energy_percent": {"O": 82, "Mg": 16}}, {"branches": 10, "range_cm-1": [527, 632], "kinetic_energy_percent": {"O": 73, "P": 16}}, {"branches": 3, "range_cm-1": [645, 705], "kinetic_energy_percent": {"O": 88}}, {"branches": 2, "range_cm-1": [713, 733], "kinetic_energy_percent": {"O": 90}}, {"branches": 1, "range_cm-1": [743, 769], "kinetic_energy_percent": {"O": 92}}, {"branches": 2, "range_cm-1": [962, 964], "kinetic_energy_percent": {"O": 99}}, {"branches": 6, "range_cm-1": [1003, 1108], "kinetic_energy_percent": {"O": 59, "P": 41}}], "zero_point_energy_meV_per_atom": 74.8, "vibrational_free_energy_meV_per_atom": {"50 K": 74, "100 K": 71, "200 K": 58, "298 K": 39, "600 K": -56, "1000 K": -235}, "vibrational_entropy_J_per_K_mol_atoms": {"50 K": 3.4, "100 K": 8.1, "200 K": 16.1, "298 K": 22.5, "600 K": 36.8, "1000 K": 48.6}, "isochoric_heat_capacity_J_per_K_mol_atoms": {"50 K": 4.9, "100 K": 8.9, "200 K": 14.4, "298 K": 17.9, "600 K": 22.4, "1000 K": 23.9}, "isochoric_specific_heat_at_298_K_J_per_g_K": 0.371, "mean_on_site_force_constant_N_per_m": {"Pb": 98, "Mg": 206, "P": 978, "Te": 784, "O": 283}, "rms_displacement_along_one_axis_at_298_K_Å": null, "rms_displacement_along_one_axis_at_0_K_Å": null, "rms_displacement_by_axis_at_298_K_Å": null}, "structure": {"cell": {"a": 8.426, "c": 5.217}, "sites": [["Pb", "3e", 0.4026, 0, 0], ["Mg", "3f", 0.7493, 0, 0.5], ["P", "2d", "1/3", "2/3", 0.5472], ["Te", "1a", 0, 0, 0], ["O", "2d", "1/3", "2/3", 0.2542], ["O", "6g", 0.0878, 0.213, 0.2147], ["O", "6g", 0.1954, 0.7199, 0.6576]], "relaxed_in": "r²SCAN", "starting_structure": "a measured one from the Crystallography Open Database"}, "ground_state": {"method": "r²SCAN", "program": "dft", "energy_above_hull_meV_per_atom": 0, "magnetic_order": "none"}, "notes_on_the_results": {"notes": ["No mode is imaginary at the wavevectors that were calculated. Between them the interpolation dips to 10i cm⁻¹ in a few modes, which is probably its own error. Calculated directly at q = (0, 0, 1/4), where it gave 10i, the lowest mode is 1 cm⁻¹.", "The zone's boundary is listed only where a wave doubles the cell. The softest mode there has 75% of its kinetic energy on Pb and 19% on O, and moves the atoms mostly perpendicular to c. O moves furthest.", "The displacements are unsettled and may be far off, and the sums at 50 to 200 K are less sure than the rest, since they rest on the longest waves, which the interpolation makes too soft.", "A mode at Γ or on the zone's boundary is too soft, beside the calculation's noise, to be sure of its frequency or that it's real.", "The dispersion's lines are in the reciprocal axes of the conventional cell, and run from Γ up to the wave that doubles the primitive cell. A point with * is interpolated, which is least sure for the lowest branches, and can make a real mode imaginary. At ζ = 0 the longitudinal modes have their shift for that direction. Here the interpolation may well make the lowest modes too soft."]}, "run_times": {"this_property": ["r²SCAN single point, 2 runs (23 atoms): 22 s (72 k-points) and 24 s (36 k-points) on 4 vCPUs (AMD EPYC).", "r²SCAN single point, 121 runs: from 11 s (23 atoms, 72 k-points) to 39 s (46 atoms, 36 k-points) on 16 vCPUs (AMD EPYC), summing to 57 min.", "r²SCAN DFPT permittivity and Born charges with their ground state (23 atoms, 36 k-points, further k-points of its own for the field's response): 18 s on 16 vCPUs (AMD EPYC).", "phonopy, phonon spectrum and thermal properties from given force constants (23 atoms): 5 s on 4 vCPUs (AMD EPYC).", "phonopy, phonon density of states from given force constants (23 atoms): 3 s on 4 vCPUs (AMD EPYC).", "phonopy, phonon dispersion from given force constants (23 atoms): 2 s on 4 vCPUs (AMD EPYC).", "Together these used 15 vCPU-hours."]}}